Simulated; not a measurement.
{"formula": "BaCaGaF7", "space_group": "P2/c", "property": "band gap under pressure", "method": {"name": "r²SCAN, from cells of slightly less and more volume with the shape and atoms relaxed, at 0 K", "program": "dft", "known_error": "In our tests of r²SCAN on nine mostly stiff crystals without moments, the gap's dE/d ln V was on average 1.0 eV from the measured one and its dE/dP 7 meV per GPa, though a soft crystal's error per GPa can be many times that."}, "notes": ["The remaining notes are on the crystal's structure and ground state.", "The gap of a halide in r²SCAN is typically 25 to 35% too narrow, by our tests."], "values": {"gap_slope_with_pressure_meV_per_GPa": 61.7, "gap_slope_with_log_volume_eV": -4.07, "least_direct_gap_slope_with_log_volume_eV": -4.07, "hydrostatic_bulk_modulus_GPa": 66.0}, "structure": {"cell": {"a": 5.4, "b": 5.417, "c": 19.563, "beta": 103.68}, "sites": [["Ba", "4g", 0.1806, 0.2389, 0.4318], ["Ca", "2e", 0, 0.676, 0.25], ["Ca", "2f", 0.5, 0.2061, 0.25], ["Ga", "4g", 0.3203, 0.2268, 0.6193], ["F", "4g", 0.004, 0.2834, 0.942], ["F", "4g", 0.1525, 0.0255, 0.6773], ["F", "4g", 0.2325, 0.3688, 0.309], ["F", "4g", 0.2537, 0.4936, 0.6751], ["F", "4g", 0.3405, 0.0562, 0.064], ["F", "4g", 0.3756, 0.1317, 0.8163], ["F", "4g", 0.4699, 0.4102, 0.5611]], "relaxed_in": "r²SCAN", "starting_structure": "a calculated one from the Materials Project"}, "ground_state": {"method": "r²SCAN", "program": "dft", "energy_above_hull_meV_per_atom": 0, "band_gap_eV": 7.12, "magnetic_order": "none"}, "notes_on_the_results": {"notes": ["With 2% less and more volume (steps of 0.02 in ln V), and the shape and atoms relaxed, the pressure changes by +1.39 and −1.25 GPa, which is a bulk modulus of 66.0 GPa. Each 1% of volume changes a by 0.34%, b by 0.40% and c by 0.26%, and the angles too.", "The r²SCAN gap changes by +84 meV when squeezed and by −79 meV when stretched, so dE/d ln V is −4.07 eV and dE/dP is 61.7 meV per GPa.", "The gap stays direct, so the least direct gap has nearly the same slope."]}, "run_times": {"this_property": ["r²SCAN relaxation in a fixed cell, 7 runs (40 atoms, 72 k-points): from 33 s (2 steps) to 58 s (5 steps) on 16 vCPUs (AMD EPYC), summing to 5.5 min.", "r²SCAN single point with band energies, 3 runs (40 atoms, 18 k-points, bands at 25 k-points): 14 to 20 s each on 16 vCPUs (AMD EPYC), summing to 54 s.", "Together these used 1.7 vCPU-hours."]}}